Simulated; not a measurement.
{"formula": "Na3Y3NpS8", "space_group": "R-3m", "property": "effective masses", "method": {"name": "r²SCAN without spin–orbit coupling or phonons, as the bare bands' conductivity masses, averaged over each edge's carriers at 300 K", "program": "The DFT code and BoltzTraP2 26.3.1"}, "notes": ["A carrier's mass is the harmonic mean over directions.", "The distance to the next band is the least at one k-point, among the states within 0.1 eV of the edge.", "The masses are averaged over magnetic domains.", "The moments are held in their order, which a real crystal may have lost at 300 K. Another order, even of nearly the same energy, can halve or double a heavy mass.", "Values are capped at 50 mₑ. A heavier mass is only rough, and the interpolation's noise can make it far too light.", "In reality an actinide's 5f bands are much changed by spin–orbit coupling and by correlation, which are left out, so the figures for any edge that is made of them are only a rough guide.", "The remaining notes are on the crystal's structure and ground state.", "A partly filled 5f shell has several states in r²SCAN, and a calculation can end in one that is up to 0.1 eV per atom above the lowest, with another gap and another ranking of the magnetic orders.", "The ground state's moments on neptunium are the spins alone, without the orbital moments that spin–orbit coupling brings. The real moments on neptunium, and their order, may be quite different, or they may vanish.", "r²SCAN puts the filled 5f levels of neptunium too high and the empty ones too low, so the real gap may be much wider than r²SCAN's.", "With spin–orbit coupling a gap in r²SCAN is usually too narrow, so it needn't be nearer the real one than the gap without.", "r²SCAN can choose the wrong magnetic order, or give one to a crystal that really has none."], "caution": "Some of these results are doubtful; see the notes after them.", "structure": {"cell": {"a": 7.976, "c": 19.901}, "sites": [["Na", "9d", 0.5, 0, 0.5], ["Y", "9e", 0.5, 0, 0], ["Np", "3a", 0, 0, 0], ["S", "6c", 0, 0, 0.2574], ["S", "18h", 0.164, 0.836, 0.0741]], "relaxed_in": "r²SCAN", "starting_structure": "a calculated one from the Alexandria database"}, "values": {"electron_mass_mₑ": 4.3, "electron_masses_by_direction_mₑ": {"in the ab plane": 2.9, "along c": "over 50"}, "electron_density_of_states_mass_mₑ": 7.8, "effective_density_of_conduction_states_at_300_K_per_cm3": 5.5e+20, "distance_to_the_next_conduction_band_of_its_spin_eV": 0.02, "hole_mass_mₑ": 13, "hole_masses_by_direction_mₑ": {"in the ab plane": 9.0, "along c": "over 50"}, "hole_density_of_states_mass_mₑ": 9.0, "effective_density_of_valence_states_at_300_K_per_cm3": 6.8e+20, "distance_to_the_next_valence_band_of_its_spin_eV": 0.02}, "ground_state": {"method": "r²SCAN", "program": "dft", "energy_above_hull_meV_per_atom": 14, "magnetic_order": "antiferromagnetic"}, "notes_on_the_results": {"notes": ["Electrons: 2.91 mₑ in the ab plane and 440 along c, with a harmonic mean of 4.35. Their density-of-states mass, with all bands and valleys, is 7.81 mₑ. At the edge's own wavevector, the next band of its spin lies 0.12 eV higher. Among the states within 0.1 eV of the edge, that vertical distance falls to about 0.02 eV.", "Holes: 8.98 mₑ in the ab plane and 100 along c, with a harmonic mean of 12.9. Their density-of-states mass, with all bands and valleys, is 8.98 mₑ. At the edge's own wavevector, the next band of its spin lies 0.09 eV lower. Among the states within 0.1 eV of the edge, that vertical distance falls to about 0.02 eV.", "HSE06 puts a band edge in another valley, so the masses may differ from these.", "The gap of these bands, 1.53 eV, is well under HSE06's, 3.08, so their edges may be other states than the real ones, or have other shapes.", "The magnetic cell is twice as large as the crystal's primitive cell. That folds the bands, so the next band can be the same one, brought from another wavevector."], "on_the_method": {"known_error": "We have no test on magnets or on bands as narrow as its electrons' and holes', whose masses depend strongly on the functional, and whose real carriers often hop as small polarons."}}, "run_times": {"this_property": ["r²SCAN single point with band energies, 6 runs (30 atoms, 60 k-points, spin-polarised): from 2.3 min (bands at 25 k-points) to 9.4 min (bands at 320 k-points) on 16 vCPUs (Intel Xeon), summing to 37 min.", "BoltzTraP2, band interpolation and Boltzmann transport (30 atoms, 14 bands, 435 irreducible k-points): 4 s on 4 vCPUs (Intel Xeon).", "Together these used 9.9 vCPU-hours."]}}